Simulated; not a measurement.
{"formula": "Rb2CeAs2O6", "space_group": "P-3m1", "property": "band gap", "method": {"name": "HSE06, without phonons or spin–orbit coupling, but for the values that name the coupling", "program": "dft", "known_error": "In our three tests on gaps that end in an empty f level, HSE06 without spin–orbit coupling lay 0 to 1.1 eV above the measured optical gap."}, "values": {"band_gap_eV": 2.86, "gap_type": "direct", "valence_top_at": "L", "conduction_bottom_at": "L", "least_direct_gap_eV": 2.86, "band_gap_with_spin_orbit_eV": 2.78}, "structure": {"cell": {"a": 6.008, "c": 7.329}, "sites": [["Rb", "2d", "1/3", "2/3", 0.2029], ["Ce", "1a", 0, 0, 0], ["As", "2d", "1/3", "2/3", 0.7239], ["O", "6i", 0.1827, 0.8173, 0.835]], "relaxed_in": "r²SCAN", "starting_structure": "a calculated one from the Alexandria database"}, "ground_state": {"method": "r²SCAN", "program": "dft", "energy_above_hull_meV_per_atom": 28, "band_gap_eV": 1.59, "magnetic_order": "none"}, "notes_on_the_results": {"notes": ["The gap with spin–orbit coupling is HSE06's, less the 0.08 eV that the coupling takes from the gap in r²SCAN on this structure.", "The remaining notes are on the crystal's structure and ground state.", "The crystal's relaxation began in space group C2/m with 11 atoms in the primitive cell, and ended within 0.03 Å of the higher symmetry of space group P-3m1."]}, "run_times": {"this_property": ["HSE06 single point with band energies (11 atoms, 48 k-points, bands at 5 k-points): 60 s on 16 vCPUs (Intel Xeon).", "r²SCAN+SOC single point with band energies (11 atoms, 48 k-points, with a search for the band edges over many further k-points): 19 s on 16 vCPUs (Intel Xeon).", "Together these used 21 vCPU-minutes.", "Of these, the runs added for a study of the band edges with spin–orbit coupling (methods run: r²SCAN+SOC) used 5.1 vCPU-minutes.", "A calculation may also rest on runs that weren't added for it."]}}